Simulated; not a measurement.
{"formula": "Tl2AsOF5", "space_group": "I4mm", "property": "spin–orbit splittings at the band edges", "method": {"name": "r²SCAN with spin–orbit coupling", "program": "dft", "known_error": "In our tests on 11 semiconductors with no atom heavier than tellurium, r²SCAN's split-off energies were typically 5% under the measured ones (in Carrier and Wei, arXiv:cond-mat/0403409), while its gaps are usually too narrow, and its spin splittings have had only one test against measurement (Sakano et al., arXiv:1205.3005)."}, "notes": ["The bands, and so the gap, were made self-consistent with spin–orbit coupling, with no atom moved.", "Coordinates of k are in the reciprocal axes of the conventional cell.", "The remaining notes are on the crystal's structure and ground state.", "The gap of a halide in r²SCAN+rVV10 is typically 25 to 35% too narrow, by our tests.", "With spin–orbit coupling a gap in r²SCAN+rVV10 is usually too narrow, so it needn't be nearer the real one than the gap without."], "values": {"r²SCAN_gap_without_the_coupling_eV": 3.71, "r²SCAN_gap_with_the_coupling_eV": 3.55, "valence_top_at": "zone-boundary point k = (0.5, 0.5, 0)", "conduction_bottom_at": "zone-boundary point k = (0.5, 0.5, 0)", "valence_spin_splitting_meV": 0, "valence_spin_splitting_coefficient_α_eV_Å": "under 0.05", "conduction_spin_splitting_meV": 4, "conduction_spin_splitting_coefficient_α_eV_Å": 0.12}, "structure": {"cell": {"a": 5.721, "c": 9.189}, "sites": [["Tl", "4b", 0, 0.5, 0], ["As", "2a", 0, 0, 0.2369], ["O", "2a", 0, 0, 0.055], ["F", "2a", 0, 0, 0.4361], ["F", "8c", 0.2202, 0.2202, 0.2594]], "relaxed_in": "r²SCAN+rVV10", "starting_structure": "a calculated one from the Alexandria database"}, "ground_state": {"method": "r²SCAN+rVV10", "program": "dft", "energy_above_hull_meV_per_atom": 30, "magnetic_order": "none"}, "notes_on_the_results": {"notes": ["Without the coupling, neither edge is a threefold level that lies clear of the other bands, so no split-off energy is given.", "Spins at the valence edge: the band's two branches lie within 1 meV of each other. Near the zone-boundary point k = (0.5, 0.5, 0) they have no splitting that is linear in k, or one with a coefficient under 0.05 eV Å.", "Spins at the conduction edge: the band's two branches lie 3.8 meV apart. The edge lies 0.016 Å⁻¹ from the zone-boundary point k = (0.5, 0.5, 0), where time reversal makes them meet, and under 1 meV lower than the band there. Near that point they part by 2αk, with a linear coefficient α of 0.12 eV Å along [1 −1 0] and next to nothing across it. The spins keep mostly to one axis, along [1 1 0]. Their component along it makes up 94% of their squared length, with each direction of k weighted by its splitting squared. The points that are equivalent to it, or nearly, have other axes, and over them all the share is 50%. Rashba's pattern makes up 27% of the spins' squared length, with the same weights."]}, "run_times": {"this_property": ["r²SCAN single point, 2 runs (9 atoms): 6 s (75 k-points) and 13 s (245 k-points) on 4 vCPUs (Intel Xeon).", "r²SCAN single point with band energies, 3 runs (9 atoms, 75 k-points): from 9 s (bands at 17 k-points) to 13 s (bands at 10 k-points) on 4 vCPUs (Intel Xeon), summing to 35 s.", "r²SCAN+SOC single point with band energies (9 atoms, 75 k-points, with a search for the band edges over many further k-points): 32 s on 16 vCPUs (Intel Xeon).", "Together these used 12 vCPU-minutes."]}}